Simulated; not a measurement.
{"formula": "YMg4Cu2", "space_group": "P4_2/mnm", "property": "Bader charges", "method": {"name": "r²SCAN, with Bader's analysis of the density", "program": "our DFT code", "known_error": "In our tests on over 100 crystals, our DFT code's and VASP's mean charges of an element differed by 0.01 e in the median, and by about 0.3 e at most, in perchlorates, where our DFT code's match a calculation with all the electrons."}, "notes": ["A Bader charge is not an oxidation state: in a salt it's usually smaller, and in an alloy it also counts how the atoms share the space.", "Our own script averages the atoms' charges, and gives any maximum of the density on a bond between two like atoms of a non-metal or metalloid to those atoms.", "Electrons between the atoms, as in an electride, count as an atom's unless the density has a maximum there."], "values": {"mean_charges_e": {"Y": 1.5, "Mg": 1.19, "Cu": -3.13}, "mean_basin_volumes_Å3": {"Y": 18.5, "Mg": 10.0, "Cu": 41.5}}, "structure": {"cell": {"a": 8.944, "c": 3.538}, "sites": [["Y", "2a", 0, 0, 0], ["Mg", "8i", 0.179, 0.5859, 0], ["Cu", "4f", 0.3142, 0.3142, 0]], "relaxed_in": "r²SCAN", "starting_structure": "a calculated one from the Alexandria database"}, "ground_state": {"method": "r²SCAN", "program": "our DFT code", "energy_above_hull_meV_per_atom": 41, "magnetic_order": "none"}, "run_times": {"this_property": ["Our DFT code, r²SCAN single point with Bader charges (14 atoms, 350 k-points): 69 s on 4 vCPUs (Intel Xeon)."]}}